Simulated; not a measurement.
{"formula": "NaInO2", "space_group": "R-3m", "property": "the gap's shift by zero-point motion and by warming, and its slope", "method": {"name": "the gap with temperature, starting from the crystal as relaxed in r²SCAN", "program": "VASP 6.6.1; our DFT code; the learned potential PET-OMAD; the learned potential PET-MAD", "settings": {"functional": "r2SCAN"}, "run_in": "r²SCAN", "by_quantity": ["band gap: r²SCAN's gap plus its shift to 300 K, by r²SCAN's harmonic phonons, and in part a learned potential's expansion of a structure that it relaxed and DFT didn't", "slope of the gap with temperature, zero-point shift of the gap: r²SCAN's harmonic phonons, and in part a learned potential's expansion of a structure that it relaxed and DFT didn't"], "in_general": "Second-order perturbation theory (Allen, Heine and Cardona, non-adiabatic) shifts the ground state's band edges by PBEsol's or r²SCAN's harmonic phonons, corrected for long polar waves. Thermal expansion comes from a learned potential, which relaxes the crystal itself, and its effect from the ground state's method. Anharmonicity, spin–orbit coupling and excitons are omitted. PBE's zero-point shifts mostly lie within 25% of measured ones (Miglio and others, 2020), and slopes are usually too gentle. A run that names no functional takes r²SCAN where the tool allows that for the crystal, and otherwise PBEsol. In our tests on 15 crystals, r²SCAN's zero-point shifts were 40% over measured ones at the median. PBEsol's shifts are ABINIT's or Quantum ESPRESSO 7.5's, with our own pseudopotentials. r²SCAN's are VASP's, from displaced supercells. Our scripts join the sums and work out α, the expansion, supercells' force constants and, outside ABINIT, the longest waves."}, "caution": "Some of these results are doubtful; see the notes after them.", "values": {"zero-point_shift_of_the_gap_with_r²SCAN's_phonons_in_meV": -431, "shift_of_the_gap_at_300_K_from_the_static_crystal's_with_r²SCAN's_phonons_in_meV": -541, "change_of_the_gap_with_temperature_near_300_K_with_r²SCAN's_phonons_in_meV/K": -0.713, "change_of_the_gap_with_temperature_near_300_K_at_a_fixed_lattice_with_r²SCAN's_phonons_in_meV/K": -0.52, "zero-point_shift_of_the_gap_at_a_fixed_lattice_with_r²SCAN's_phonons_in_meV": -389, "shift_of_the_gap_at_300_K_at_a_fixed_lattice_with_r²SCAN's_phonons_in_meV": -465, "band_gap_at_300_K_with_r²SCAN's_phonons_in_eV": 2.15, "Fröhlich_coupling_α_of_the_more_strongly_coupled_carrier_with_r²SCAN's_phonons": 4.6}, "structure": {"cell": {"a": 3.241, "c": 16.317}, "sites": [["Na", "3a", 0, 0, 0], ["In", "3b", 0, 0, 0.5], ["O", "6c", 0, 0, 0.2381]], "relaxed_in": "r²SCAN", "starting_structure": "a calculated one from the Materials Project"}, "notes_on_the_results": {"notes": ["The gap with temperature, by the non-adiabatic theory of Allen, Heine and Cardona in VASP, with r²SCAN's electrons and harmonic phonons in the ground state's own cell. Between the ground state's band edges this calculation has a gap of 2.70 eV.", "At a fixed lattice, zero-point motion moves the valence edge (at the zone-boundary point k = (0, 0, 1.5)) by +259 meV and the conduction edge (at Γ) by −130, and so the gap by −389. At 300 K these are +300, −165 and −465 meV.", "For comparison, the long-range field of polar phonons alone would bind a hole by 303 meV (α = 4.6, with ⟨√m⟩² = 3.3 electron masses), and an electron by 92 meV (α = 1.4, with ⟨√m⟩² = 0.31 electron masses). That is Fröhlich's αħω, with ε∞ = 3.6, ε₀ = 9.6 and a mean polar phonon of 66 meV. The Born charges and ε∞ are by perturbation theory in our DFT code, with r²SCAN.", "The phonons' mean energy is 37 meV. The atoms' root mean square displacements along one axis at 0 and 300 K are, in pm: O 5.4 and 7.6; Na 6.1 and 9.9; In 3.2 and 6.5.", "The thermal expansion is by the quasi-harmonic approximation to first order, in the learned potential PET-OMAD, on a structure that the potential relaxed and DFT didn't. Put on the ground state's own cell, it changes the volume by +0.95% at 0 K and +1.76% at 300 K, by which temperature it has changed a by +0.60% and c by +0.54%. In r²SCAN that moves the gap by −42 and −77 meV, with a slope of −0.193 meV/K near 300 K. A second learned potential, PET-MAD, gives its own expansion, likewise of a structure that it relaxed, by which the gap in r²SCAN moves by −44 and −77 meV, with a slope of −0.187 meV/K. Such potentials' expansions are typically 10 to 20% off measurement, and they often err on which axis expands more.", "In all, the gap lies −431 meV from the static crystal's at 0 K, and −541 meV at 300 K. Near 300 K it changes by −0.713 meV/K: −0.520 by vibrations and −0.193 by expansion. With r²SCAN's static gap of 2.69 eV, that leaves 2.15 eV at 300 K.", "The phonons were calculated in one supercell, of 108 atoms and with one wave vector for its electrons, and interpolated to a mesh of 28×28×28, with a correction for longer polar waves. Halving that mesh moves the shifts at 0 and 300 K by 23 and 24 meV, and the slope by 0.01 meV/K. The sum's broadening, of 20 meV, makes the polar phonons' part of the slope a tenth or two too steep."], "on_the_method": {"caveats": ["A second learned potential, PET-MAD, gives its own expansion, likewise of a structure that it relaxed, by which the gap in r²SCAN moves by −44 and −77 meV, with a slope of −0.187 meV/K. Such potentials' expansions are typically 10 to 20% off measurement, and they often err on which axis expands more."]}}, "run_times": {"this_calculation": ["Our DFT code, r²SCAN single point, 8 runs (4 atoms): from 4 s to 11 s (both of those: 864 k-points) on 4 vCPUs, summing to 46 s.", "Our DFT code, r²SCAN DFPT permittivity and Born charges with their ground state (4 atoms, 338 k-points, further k-points of its own for the field's response): 7 s on 4 vCPUs (Intel Xeon 6975P-C).", "The learned potential PET-OMAD, relaxation, and quasi-harmonic phonons in supercells (4-atom unit cell): 36 s on 4 vCPUs (Intel Xeon).", "Our DFT code, r²SCAN single point with band energies, 10 runs (4 atoms, 196 k-points): from 3 s to 9 s (both of those: bands at 48 k-points) on 4 vCPUs, summing to 45 s.", "The learned potential PET-MAD, relaxation, and quasi-harmonic phonons in supercells (4-atom unit cell): 42 s on 4 vCPUs (Intel Xeon)."]}}